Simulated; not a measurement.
{"formula": "La3Cu3Bi4", "space_group": "I-43d", "property": "vacancy", "of": {"defect": "Cu vacancy", "charge": 0}, "method": {"name": "r²SCAN+rVV10 supercell, relaxed in a fixed cell", "program": "dft", "known_error": "In 25 pure metals the vacancy's energy was 0.3 eV from the measured one on average and up to 1.1 eV off, and five vacancies other than O's in compounds with a gap were 0.2 to 1.1 eV too low; no alloy or metallic compound was checked, and of magnetic compounds only two oxides, whose O vacancies were 0.3 and 0.9 eV too high."}, "notes": ["It is in a supercell of 60 atoms that repeats every 10.0 Å.", "This functional tends to spread holes that may really be localised, with a distortion and a deep level, and no starting structure was made to localise a single one.", "Only the neutral defect was calculated, though in a crystal with a gap a charged one may cost less.", "The values leave out spin–orbit coupling.", "The remaining notes are on the crystal's structure and ground state.", "The ground state's band edges weren't searched for again with spin–orbit coupling, so its gap with that may be too wide. The ground state's two gaps alone don't show whether spin–orbit coupling has inverted the bands.", "With spin–orbit coupling a gap in r²SCAN+rVV10 is usually too narrow, unless the bands are inverted, so it needn't be nearer the real one than the gap without."], "caution": "Some of these results are doubtful; see the notes after them.", "structure": {"cell": {"a": 10.024}, "sites": [["La", "12a", 0.375, 0, 0.25], ["Cu", "12b", 0.875, 0, 0.25], ["Bi", "16c", 0.0805, 0.0805, 0.0805]], "relaxed_in": "r²SCAN+rVV10", "starting_structure": "a calculated one from the Materials Project"}, "values": {"formation_energy_with_its_atom_put_in_its_element_eV": 0.18, "the_same_with_no_atom_moved_eV": 0.33, "element_as": "fcc Cu (space group Fm-3m)", "change_of_net_moment_muB": null}, "ground_state": {"method": "r²SCAN+rVV10", "program": "dft", "energy_above_hull_meV_per_atom": 8, "magnetic_order": "none"}, "notes_on_the_results": {"notes": ["Relaxing moves the nearest atoms: 4 Bi by 0.01 Å outwards; 4 La by 0.11 Å inwards.", "It has no moment in this cell, where both spins share an odd number of electrons equally, though a lone vacancy would have at least one unpaired. The crystal's gap in r²SCAN+rVV10 is 0.45 eV, and the vacancy leaves 1.0 holes in the valence band or near it.", "A learned potential (PET-OMat) gave DFT its first guess, and found no other low minimum by pushing the atoms around this vacancy.", "The crystal lies above a mixture that has elemental Cu, so Cu's chemical potential in it may be above the element's, which would raise the energy by as much.", "The remaining notes are on the crystal's structure and ground state.", "In r²SCAN+rVV10, a gap as narrow as this crystal's is often half the real one, or less."]}, "run_times": {"this_property": ["The learned potential PET-OMat, relaxations of a supercell with a vacancy (59 atoms, 1 defect position): 26 s on 16 vCPUs (AMD EPYC).", "r²SCAN+rVV10 relaxation in a fixed cell, 2 runs (9 k-points, 4 steps): 37 s (60 atoms) and 40 s (59 atoms) on 16 vCPUs (AMD EPYC).", "r²SCAN+rVV10 single point, 4 runs (59 atoms): from 27 s (9 k-points) to 55 s (9 k-points, spin-polarised) on 16 vCPUs (AMD EPYC), summing to 3.0 min.", "r²SCAN+rVV10 single point (20 atoms, 96 k-points): 46 s on 4 vCPUs (AMD EPYC).", "Together these used 79 vCPU-minutes.", "Its runs, timed or not, include those on the perfect crystal, but not any shared ones behind its element's energy."]}}